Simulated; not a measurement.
{"formula": "VOBr2", "space_group": "Immm", "property": "lattice thermal conductivity", "of": {"temperature_K": 300}, "method": {"name": "harmonic phonons by finite displacements in r²SCAN+U+rVV10", "program": "Our DFT code for the forces and phonopy 4.13 for the interpolation, with our own scripts for the force constants and sums", "known_error": "In our tests of r²SCAN, 11 of 136 crystals with a measured structure had an imaginary mode, and in 7 crystals whose lowest mode was at 20i to 73i cm⁻¹, VASP's lay within 9 cm⁻¹ of it."}, "notes": ["The remaining notes are on the crystal's structure and ground state.", "A real form can lie above another if it is made at high pressure or temperature. DFT can also misrank two forms, as r²SCAN puts rutile above anatase, and hcp Co above bcc.", "In our tests on five chlorides and bromides, the gap in r²SCAN with a U was up to 1.5 eV too narrow.", "r²SCAN+U+rVV10 can choose the wrong magnetic order, or give one to a crystal that really has none.", "A U can give moments to a compound with one d electron that really has none, as it does the metal SrVO₃, and VO₂, whose ions really pair."], "caution": "The crystal's structure or ground state is in some doubt; see the notes after the results.", "values": {"conductivity_W_per_m_K": null}, "structure": {"cell": {"a": 3.587, "b": 3.651, "c": 12.743}, "sites": [["V", "2a", 0, 0, 0], ["O", "2b", 0, 0.5, 0.5], ["Br", "4j", 0.5, 0, 0.3606]], "relaxed_in": "r²SCAN+U+rVV10 (U = 1 eV on V)", "starting_structure": "a calculated one from the Materials Project"}, "ground_state": {"method": "r²SCAN+U+rVV10", "program": "our DFT code", "energy_above_hull_meV_per_atom": 26, "magnetic_order": "ferromagnetic", "kind_of_order_is_decided_in_this_method": false}, "notes_on_the_results": {"notes": ["No conductivity was calculated, since the Boltzmann equation needs every phonon to be real.", "There are imaginary modes at 3 of the 5 wavevectors that were calculated. The lowest calculated mode is 344i cm⁻¹ at Γ. It has 58% of its kinetic energy on V and 36% on O, and moves the atoms mostly along a. O moves furthest. So the crystal, as calculated, would distort at 0 K.", "The remaining notes are on the crystal's structure and ground state.", "The crystal lies 26 meV per atom above another structure of this formula, one built by analogy with a form of NbOBr₂, in space group Imm2.", "The magnetic order is undecided, since the lowest states are too close to rank with confidence."]}, "run_times": {"this_property": ["Our DFT code, r²SCAN+U+rVV10 single point, 24 runs (spin-polarised): from 15 s (4 atoms, 768 k-points) to 33 s (8 atoms, 384 k-points) on 16 vCPUs, summing to 9.4 min.", "Our DFT code, PBEsol+U single point, 5 runs (4 atoms, spin-polarised): from 4 s (64 k-points, light settings) to 9 s (512 k-points) on 4 vCPUs (AMD EPYC), summing to 29 s.", "Our DFT code, PBEsol+U search for the lowest filling of the orbitals, 2 runs (4 atoms, 32 k-points, spin-polarised, light settings): 2 s each on 4 vCPUs (AMD EPYC).", "Our DFT code, PBEsol+U relaxation, 2 runs (4 atoms, spin-polarised): 11 s (240 k-points, 7 steps) and 14 s (480 k-points, 3 steps) on 4 vCPUs (AMD EPYC).", "Our DFT code, PBEsol+U single point with band energies, 2 runs (4 atoms, 480 k-points, spin-polarised): 8 s (bands at 26 k-points) and 11 s (bands at 230 k-points) on 4 vCPUs (AMD EPYC).", "Our DFT code, PBEsol+U DFPT permittivity and Born charges with their ground state (4 atoms, 480 k-points, 14×14×14 k-mesh for the density and further k-points of its own for the field's response, spin-polarised): 52 s on 16 vCPUs (AMD EPYC).", "phonopy, phonon spectrum and thermal properties from given force constants (4 atoms): 2 s on 4 vCPUs (AMD EPYC).", "phonopy, phonon density of states from given force constants (4 atoms): 1 s on 4 vCPUs (AMD EPYC).", "Together these used 2.8 vCPU-hours."]}}